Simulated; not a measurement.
{"material": "amorphous ZnSnO₃", "defect": "H in place of O", "method": "These results are calculated by density functional theory, in the hybrid HSE06 unless a key names another functional. The film is modelled by 6 periodic cells, with no surface, which were chosen from 8 for a low energy and a wide gap. First the learned potential PET-MAD-S 1.6 quenched them from the melt at about 60 K/ps, with springs to keep hot anions from pairing. r²SCAN then aged each by keeping whichever of over 100 local disturbances lowered it, and r²SCAN+rVV10 relaxed it to zero stress. Plain r²SCAN then relaxed its atoms once more. Each site is a random O atom of a cell. The film only relaxes about the defect, and isn't melted or annealed with it, so an impurity that was there during growth may be bonded otherwise. Our plane-wave PAW DFT code relaxed each charge at fixed volume and spin, first in r²SCAN (500 eV) from distorted starts and from the neighbouring charges' structures, and then in HSE06 (450 eV) from the best of those, at the k-point (¼, ¼, ¼), with Γ too for the band edges. Spin–orbit coupling and zero-point motion are left out. Charged cells have Kumagai and Oba's correction, and vertical levels that of Gake et al., both in our own code, with the film's dielectric constants from perturbation theory in r²SCAN, at Γ in one to three of its cells.", "known_error": "In our tests, mostly on vacancies, H and main-group guests in oxides and nitrides, a site's thermodynamic level in HSE06 moved by 0.05 eV in VASP at the same structures (root mean square), by 0.2 in a cell four times as large, and by 0.2 with 60% more starts, which moved a mean of six sites by 0.1. Most hardly moved, and a few by 1 eV or more. Those starts moved HSE06's vertical levels by 0.4 eV, and formation energies in both HSE06 and r²SCAN by 0.2, apart from two sites in Si₃N₄. Where we compared them, HSE06's gaps of such cells lay from about 1.5 eV under measured ones (SiO₂ and AlN) to about 1 over (Nb₂O₅), so whether a level near an edge is in a real film's gap isn't settled.", "check_against_measurements": "In HSE06, eleven vertical levels in amorphous oxides were 0.9 eV from measured absorption, photoemission and detrapping energies (root mean square), which misses our bar of 0.6, though an absorption also has the attraction that these leave out. The error in a change was 1.2 eV, against 2.1 for predicting none. HSE06's thermodynamic levels in two silicate glasses failed against redox potentials in melts: under 80% of pairs were in order, and changes were worse than predicting none. A melt compensates each charge and these cells don't, and the errors follow the defect's charge, by about 1 eV for each unit.", "definitions": "A level is the Fermi level at which two relaxed charges are equal in energy, whatever barrier lies between them. A vertical level keeps the atoms of its first charge, and has no attraction between electron and hole. Each method's edges are its own highest filled and lowest empty levels of the same cell with nothing added. They can be tail states, and they and the film's own traps can lie on the miscoordinated atoms that a fast quench leaves. U is the level at which a charge gains an electron less that at which it loses one. It is given only at sites where every carrier is on or beside the defect, so its mean needn't be the difference of the mean levels. A carrier counts as spread if under about half of it lies in a sphere of 15 atoms' volume. So small a cell can't hold a shallow, hydrogen-like state. A state with no unpaired electron is spin-restricted. Each method has its own state of each charge, which is the lowest that it found, except that one with a spread carrier has to be 0.7 eV lower to count, and one with a carrier trapped elsewhere 0.5 eV. Charges that weren't tried can be lower, as the film itself can trap further carriers. A bond is any contact within 0.45 Å of the covalent radii's sum that no third atom bridges at over 80°. Formation energies have the Fermi level at the method's own valence edge, and exchange atoms with H₂ molecules and O₂ molecules. They leave out what the glass itself gained, where undoing the defect shows a gain. An atom's spin or share is that in its Voronoi cell.", "charges_tried": ["+1", "0", "−1"], "site": "4 of 6", "place_angstrom": [5.81, 7.88, 1.13], "bonds_of_the_O_that_was_there_in_r2scan": "Zn at 1.98, Sn at 2.05, Sn at 2.05, Zn at 2.14 Å", "the_host_cells_atoms_by_number_of_bonds_in_r2scan": {"O": {"2": 1, "3": 41, "4": 21}, "Sn": {"5": 6, "6": 15}, "Zn": {"3": 2, "4": 13, "5": 5, "6": 1}}, "structure_before_relaxing_made_from_the_r2scan_host": {"lattice_angstrom": [[10.878, 0.006, -0.156], [0.005, 10.866, -0.196], [-0.155, -0.196, 11.021]], "positions_angstrom": {"O1": [0.79, 6.66, 10.83], "O2": [1.73, 5.79, 3.19], "O3": [7.21, 0.14, 10.57], "O4": [3.27, 4.72, 0.95], "O5": [8.1, 3.41, 1.06], "O6": [7.41, 4.2, 3.84], "O7": [0.83, 9.95, 6.44], "O8": [6.06, 5.36, 0.5], "O9": [10.7, 8.04, 2.7], "O10": [5.82, 1.5, 4.81], "O11": [10.4, 9.46, -0.04], "O12": [7.5, 3.48, 9.47], "O13": [6.75, 4.44, 6.76], "O14": [9.87, 5.52, 4.72], "O15": [2.96, 7.8, 2.01], "O16": [8.99, 9.56, 7.73], "O17": [9.81, 4.6, 7.81], "O18": [7.84, 8.43, 10.53], "O19": [10.19, 10.76, 4.23], "O20": [3.3, 8.38, 7.54], "O21": [1.54, 9.89, 9.2], "O22": [3.86, 0.44, 8.86], "O23": [8.97, 5.85, 9.97], "O24": [3.76, -0.02, 6.11], "O25": [9.73, 0.83, 9.32], "O26": [2.49, 2.2, 0.4], "O27": [3.95, 6.12, 5.53], "O28": [7.35, 7.23, 4.54], "O29": [10.14, 4.3, 2.32], "O30": [4.91, 6.12, 2.88], "O31": [1.84, 1.92, 5.36], "O32": [6.5, 1.12, 7.86], "O33": [8.63, 6.58, 1.6], "O34": [1.5, 3.01, 2.9], "O35": [5.41, 2.82, 1.73], "O36": [4.01, 3.56, 3.97], "O37": [3.8, 2.98, 6.84], "O38": [7.75, 9.29, 2.17], "O39": [5.23, 10.65, 1.62], "O40": [3.5, 1.09, 3.16], "O41": [1.72, 4.1, 8.83], "O42": [4.67, 3.0, 9.84], "O43": [4.52, 8.79, 3.88], "O44": [7.25, 10.03, 5.17], "O45": [1.22, 1.34, 7.93], "O46": [6.4, 6.35, 9.11], "O47": [6.02, 8.67, 7.16], "O48": [8.35, 6.66, 7.02], "O49": [9.0, 1.54, 6.76], "O50": [5.23, 9.17, 9.79], "O51": [10.28, 2.73, 4.35], "O52": [3.89, 5.8, 8.02], "O53": [3.52, 7.13, 10.26], "O54": [10.76, 1.19, 1.8], "O55": [1.66, 10.2, 3.4], "O56": [9.75, 8.15, 5.33], "O57": [1.45, 4.71, 5.99], "O58": [1.88, 7.72, 5.15], "O59": [2.55, 10.08, 0.68], "O60": [0.76, 6.72, 7.92], "O61": [7.9, 1.26, 2.95], "O62": [10.71, 3.93, 10.73], "Sn63": [6.34, 3.48, 0.01], "Sn64": [9.3, 4.96, 0.64], "Sn65": [7.91, 8.45, 6.25], "Sn66": [0.55, 4.47, 4.11], "Sn67": [7.85, 5.16, 8.32], "Sn68": [3.32, 6.93, 3.86], "Sn69": [8.88, 9.98, 9.74], "Sn70": [2.45, 6.61, 6.84], "Sn71": [6.51, 9.68, 0.46], "Sn72": [4.84, 7.52, 8.68], "Sn73": [3.37, 2.98, 2.11], "Sn74": [4.36, 6.45, 0.9], "Sn75": [10.35, 0.28, 7.44], "Sn76": [3.89, 1.79, 5.08], "Sn77": [1.74, 3.07, 7.1], "Sn78": [3.5, 9.91, 2.43], "Sn79": [8.72, 3.0, 3.04], "Sn80": [0.16, 5.34, 9.41], "Sn81": [0.42, 9.03, 4.6], "Sn82": [2.56, 10.3, 7.49], "Sn83": [0.66, 1.23, 3.84], "Zn84": [7.7, 5.4, 5.32], "Zn85": [4.86, 2.05, 8.22], "Zn86": [1.83, 8.23, 10.15], "Zn87": [8.21, 1.94, 8.58], "Zn88": [8.4, 10.45, 3.55], "Zn89": [10.22, 6.28, 6.47], "Zn90": [2.9, 3.63, 10.24], "Zn91": [9.32, 8.44, 1.23], "Zn92": [9.17, 6.95, 3.56], "Zn93": [4.89, 4.78, 6.7], "Zn94": [0.6, 2.69, 0.96], "Zn95": [7.25, 1.08, 6.02], "Zn96": [5.64, 4.38, 3.31], "Zn97": [5.23, 9.6, 5.56], "Zn98": [7.25, 6.86, -0.06], "Zn99": [0.74, 10.53, 1.01], "Zn100": [2.76, 0.31, 10.47], "Zn101": [5.98, 1.25, 2.86], "Zn102": [1.1, 6.97, 1.72], "Zn103": [6.34, 7.88, 3.04], "Zn104": [5.85, 10.46, 8.57], "H105": [5.81, 7.88, 1.13]}}, "gap_in_hse06_ev": 2.5, "gap_in_r2scan_ev": 1.29, "levels": [{"charges": "+1/0", "above_valence_edge_in_hse06_ev": null, "below_conduction_edge_in_hse06_ev": null, "notes_on_hse06": ["Here there is no value, as a carrier is spread over the cell at charge 0."]}, {"charges": "0/−1", "above_valence_edge_in_hse06_ev": null, "below_conduction_edge_in_hse06_ev": null, "notes_on_hse06": ["Here there is no value, as a carrier is spread over the cell at charge 0 and −1."]}], "states_in_hse06": [{"charge": "+1", "unpaired_electrons": 0, "lowest_of_the_charges_tried_at_fermi_levels": "throughout the gap", "formation_energy_in_hse06_ev": 0.77, "formation_energy_in_r2scan_ev": 1.91, "correction_included_in_hse06_ev": 0.08, "bonds_of_the_added_H": "Sn at 1.98, Sn at 1.98 Å", "unpaired_electrons_tried_in_either_method": [0], "starts": {"HSE06": 1, "r²SCAN": 6}, "largest_force_ev_per_angstrom": 0.051, "relaxed_positions_of_atoms_that_moved_over_0.15_angstrom": {"O30": [5.0, 6.26, 2.85], "O38": [7.58, 9.16, 2.22], "Zn98": [7.36, 6.8, -0.24], "Zn103": [6.29, 7.92, 3.2], "H105": [5.67, 7.93, 1.04]}}, {"charge": "0", "unpaired_electrons": 1, "carriers": "some spread over the cell", "bonds_of_the_added_H": "Sn at 1.97, Sn at 1.98 Å", "atoms_with_most_spin": [{"atom": "Sn77", "spin": 0.05, "from_the_added_atom_angstrom": 7.8, "bonds": "O at 1.99, O at 2.01, O at 2.01, O at 2.09, O at 2.10 Å"}], "unpaired_electrons_tried_in_either_method": [1], "starts": {"HSE06": 3, "r²SCAN": 10}, "largest_force_ev_per_angstrom": 0.006, "relaxed_positions_of_atoms_that_moved_over_0.15_angstrom": {"O30": [5.0, 6.26, 2.84], "O38": [7.57, 9.15, 2.22], "Zn98": [7.35, 6.79, -0.24], "Zn103": [6.29, 7.91, 3.2], "H105": [5.65, 7.95, 1.03]}}, {"charge": "−1", "unpaired_electrons": 0, "carriers": "some spread over the cell", "bonds_of_the_added_H": "Sn at 1.97, Sn at 1.98 Å", "other_minima": [{"uncorrected_energy_over_this_in_hse06_ev": 0.7, "unpaired_electrons": 2}], "unpaired_electrons_tried_in_either_method": [0, 2], "starts": {"HSE06": 2, "r²SCAN": 18}, "largest_force_ev_per_angstrom": 0.02, "relaxed_positions_of_atoms_that_moved_over_0.15_angstrom": {"O30": [5.01, 6.25, 2.83], "O38": [7.56, 9.14, 2.22], "Zn98": [7.35, 6.79, -0.24], "Zn103": [6.29, 7.9, 3.2], "H105": [5.67, 7.93, 1.0]}}]}